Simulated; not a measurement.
{"formula": "RbLiBr2", "space_group": "Cmcm", "property": "surface energy and band edges", "of": {"face": "(1 0 0)", "termination": "RbLiBr2, with RbLiBr2 at 2.17 Å beneath it as cut"}, "method": {"name": "r²SCAN+rVV10 on a slab, with HSE06 for the band edges that are marked so", "program": "dft", "known_error": "In our tests on ten faces, ionisation energies were on average 0.4 eV off in HSE06 and 0.8 in r²SCAN, and up to 1.1 and 1.7 too low (MgO), and seven faces' affinities 0.3 and 0.4 eV off on average, and up to 0.9 and 1.2; the surface energy is untested."}, "notes": ["The band edges are the crystal's own, and leave out the face's states in the gap.", "The cut breaks 10.6 Rb–Br (3.43 to 3.44 Å) and 3.5 Li–Br (2.54 Å) bonds per nm², for the two new faces together.", "The slab is bare and stoichiometric. A learned potential (PET-OMat) chose its cut and starting positions, from which r²SCAN+rVV10 relaxed it, with its middle held. A reconstruction may have been missed.", "The remaining notes are on the crystal's structure and ground state.", "The gap of a halide in r²SCAN+rVV10 is typically 25 to 35% too narrow, by our tests."], "structure": {"cell": {"a": 4.334, "b": 15.041, "c": 7.524}, "sites": [["Rb", "4c", 0, 0.3733, 0.25], ["Li", "4c", 0, 0.1083, 0.25], ["Br", "4a", 0, 0, 0], ["Br", "4c", 0, 0.6962, 0.25]], "relaxed_in": "r²SCAN+rVV10", "starting_structure": "a measured one from the Crystallography Open Database", "slab": {"atoms": 64, "thickness_A": 17.3, "surface_cell": {"a": 7.52, "b": 15.04, "gamma": 90.0}}}, "values": {"surface_energy_J_per_m2": 0.32, "ionisation_energy_eV": 6.57, "electron_affinity_eV": 1.6, "ionisation_energy_hse06_eV": 7.03, "electron_affinity_hse06_eV": 1.46, "gap_at_face_eV": 4.58, "filled_surface_states_above_valence_top_eV": 0.39, "tensile_surface_stress_averaged_over_directions_N_per_m": 0.0, "outer_atoms_move_out_from_slab_middle_A": {"Br": 0.07, "Li": -0.59, "Rb": -0.05}}, "ground_state": {"method": "r²SCAN+rVV10", "program": "dft", "energy_above_hull_meV_per_atom": 1, "magnetic_order": "none"}, "run_times": {"this_property": ["The learned potential PET-OMat, first guess at the structure, which DFT may not use (8 atoms): 11 s on 4 vCPUs (AMD EPYC).", "The learned potential PET-OMat, screening and relaxations of candidate slabs, 3 runs (at most 128 atoms): from 68 s (1 face) to 4.2 min (14 faces) on 16 vCPUs, summing to 6.6 min.", "r²SCAN+rVV10 relaxation in a fixed cell, 8 runs (cell with vacuum): from 13 s (32 atoms, 6 k-points, 5 steps) to 76 s (48 atoms, 8 k-points, 7 steps) on 16 vCPUs, summing to 4.1 min.", "r²SCAN+rVV10 single point, 9 runs (cell with vacuum): from 10 s (32 atoms, 9 k-points) to 36 s (48 atoms, 9 k-points) on 16 vCPUs, summing to 2.7 min.", "r²SCAN+rVV10 single point, 7 runs: from 7 s (8 atoms, 72 k-points) to 26 s (32 atoms, 4 k-points, cell with vacuum) on 4 vCPUs (AMD EPYC), summing to 1.9 min.", "r²SCAN+rVV10 single point with band energies, 4 runs (cell with vacuum): from 38 s (48 atoms, 9 k-points, bands at 14 k-points) to 66 s (48 atoms, 9 k-points, bands at 20 k-points) on 16 vCPUs, summing to 3.4 min.", "r²SCAN+rVV10 single point with band energies, 2 runs (8 atoms, bands at 1 k-point): 6 s (36 k-points) and 6 s (45 k-points) on 4 vCPUs (AMD EPYC).", "HSE06 single point, 5 runs: from 7 s (8 atoms, 36 k-points) to 34 s (32 atoms, 4 k-points, cell with vacuum) on 16 vCPUs (AMD EPYC), summing to 2.2 min.", "Together these used 5.2 vCPU-hours.", "These runs were for 4 cuts of its faces together."]}}